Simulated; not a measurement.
{"property": "capture of carriers at a defect's level", "host": "wurtzite ZnO", "formula": "ZnO", "space_group": "P6_3mc", "defect": "Cu on a site of Zn next to Mg on a site of Zn", "symbol": "Cu_Zn–Mg_Zn", "level": "(+1/0)", "series": ["Capture at the levels of Cu_Zn–Mg_Zn in wurtzite ZnO", "Capture at the (+1/0) level of Cu_Zn in wurtzite ZnO, alone and with a neighbouring defect", "Capture at the (+1/0) level of Mg_Zn in wurtzite ZnO, alone and with a neighbouring defect"], "method": "Every value is calculated by DFT, and not measured, in our plane-wave PAW DFT code. Each is under its method's name: the screened hybrid HSE06; DD-r²SCAN, which is r²SCAN with a share of 1/ε∞ = 0.229 of unscreened exact exchange; the middle-range hybrid HISS; or plain r²SCAN, whose gap is too narrow. The cell has 140 sites, on r²SCAN's lattice, with one mean-value k-point and smooth cutoffs centred on 510 eV (HSE06 and HISS) and 540 eV (DD-r²SCAN and r²SCAN). Each charge's start came from a search of many sites, shapes and spins in r²SCAN and HSE06, on an earlier build. HSE06 relaxed those starts. To find two states that a downhill path joins, one charge's structure is then given the other charge and relaxed. Each method relaxed both states at those spins, and followed each along the line through the minima, with closed shells kept unpolarised. Lower electronic states were searched for at both minima's structures, and not at the other points. The points take a looser SCF tolerance than the default, which moved a test's energy by under 0.2 meV. Where the carrier leaves its orbital on the defect, the difference of the two curves is extended as a straight line. Levels have Kumagai and Oba's correction (Phys. Rev. B 89, 195205), and count from that method's own band edges. The ions beyond the cell are added, as a second vibration that a point charge displaces, to the relaxation energies, Huang–Rhys factors, light, barriers and cross-sections. Cross-sections follow Alkauskas, Yan and Van de Walle (Phys. Rev. B 90, 075202), on each method's anharmonic curves. All take HSE06's electron–phonon coupling with the bands within 26 meV of the edge, uncorrected for the cell's charge, and a point charge's Sommerfeld factor at HSE06's harmonic mean mass. That analysis is by our own code. There is no spin–orbit coupling, dispersion term, vibrational entropy or narrowing of the gap by vibrations.", "lab_check": {"result": "This kind missed most of the marks that were set before it was compared with measurements. Only its levels passed. The figures are HSE06's, mostly for Si, Ge and GaN, and no gate oxide or silicon nitride was checked.", "levels": "Passed in HSE06 and DD-r²SCAN, and missed in the other two. 55 of 57 were found, and missed by 0.13 eV on average (10% of the gap), and by up to 0.67. DD-r²SCAN's missed by 0.13, HISS's by 0.18 and r²SCAN's by 0.28. Differences within a host missed by 0.14 eV, which is 90% of their mean size, though those over 0.2 eV had the right sign in 93% of pairs. The only three in oxides (Ga₂O₃ and ZnO) were all about 0.4 eV too shallow (34 to 71% of their depth). HSE06's gaps of GaN and AlN are 8% too narrow, and the other hybrids' 5 to 16% too wide. Oxides' gaps may be further off.", "relaxation_energies": "Missed. 20 were too large by 0.17 eV on average (53% of the measured mean), as an offset and not a factor, and the other hybrids' were larger still. In GaN about 0.07 eV of that comes from how the measured ones are defined. Changes within a host were good to 28%, and those over 0.1 eV had the right sign in 96% of pairs. Ten phonon energies were 37% too low, largely as they leave out the ions beyond the cell.", "light": "Missed. All 16 energies were too low, by 0.45 eV on average (17%; DD-r²SCAN's missed by 12% and HISS's by 11%) and by up to 1.3 in ZnO, though changes over 0.2 eV within a host all had the right sign. Ten widths in GaN were within 11% on average, but their order was unreliable.", "cross_sections": "Missed badly. 30 of 44 got a value. The 16 that release under three times their relaxation energy were off by a median factor of 10, and by up to 10⁵. The other 14 were off by a median factor of about 6,000, and by up to 10¹⁰ or more, nearly all too low, as were all 7 at attractive centres.", "barriers": "Missed. The cross-sections' own had a value for only 11, which missed by 0.02 eV on average, or as much as their size. Of the 16 classical barriers on the curves, 8 were under 0.1 eV, and the rest were 0.12 to 2.3 eV. So a high barrier or a small cross-section here doesn't show that the real capture is slow."}, "known_error": "A random sample, of 69 levels of 25 defects, was repeated in HSE06 in a cell about twice as large, at one k-point. In gaps over 2 eV the levels moved by 0.3% of the gap on average, the relaxation energies by 1.5% of their mean and the barriers by 5% of theirs. In narrower gaps those were 1.3%, 7% and 27%, the last mostly in a few cases. Cross-sections typically moved under twofold, but at worst by over 10⁵ (in Ge). By the later, fuller set of those repeats, about one in nine distances between the minima, and one in seven Huang–Rhys factors, moved by 10% or more. Searching 26 crossings in all coordinates changed their barriers by about 20% of their mean, and lowered 5 by over 0.1 eV. In a small cell, VASP's HSE06 repeated 172 sums of the two relaxation energies to 0.3% of their mean in the wider gaps, and to 0.5% in the narrower. In one more it ended in another electronic state, and was 55% higher. A barrier that rests on an extended curve is rough. Searching 61 defects again, with three times the random moves, found a lower state at 7 of their 183 stable charges (4%).", "definitions": "Q is the mass-weighted distance along the straight line from the higher charge's minimum (x = 0) to the lower's (x = 1). A charge's relaxation energy is its energy at the other's structure above its own minimum. Its phonon energy is from the cell's curvature along Q about that minimum, and its Huang–Rhys factor counts the phonons in its relaxation. A barrier on the curves is the least classical energy at which the two states meet, with the carrier at its band's edge. Tunnelling or a crossing off the line can make a real activation energy far lower, and a repulsive centre's field adds to it. Marcus's is (released − λ)²/4λ, for the mean relaxation energy λ, where the two are within twofold. A capture is inverted if it releases more than the final charge's relaxation energy. Light's energies are vertical ones, between the level and that band's edge. They're given where they lie in the gap and both charges keep the carrier on the defect, and don't show that it glows. A width is at half height, for a Gaussian. It takes one vibration along the line for all those in the cell, and so is narrower than they would give wherever soft and stiff ones both take part. A cross-section is for direct capture by many phonons alone, into one final structure, and is the coefficient over √(3kT/m), with the density-of-states mass. It leaves out capture through excited or hydrogen-like states, other vibrations, Auger capture and light, so a real one can be far larger. The carrier is taken to be in its band, though many oxides trap holes by themselves. A host's atom between the sites, with an empty site beside it, has sometimes just swung aside by about 1 Å, with its bonds whole. A small v is a vacancy.", "notes_with_values_in_HSE06_unless_they_name_another_method": ["Some of these results are doubtful; see the notes after them."], "band_gap_eV": {"HSE06": 2.54, "DD-r²SCAN": 3.35, "HISS": 3.46, "r²SCAN": 1.26}, "level_above_valence_band_eV": {"HSE06": 0.18, "DD-r²SCAN": 0.55, "HISS": 0.26, "r²SCAN": 0.02}, "distance_between_the_minima_u½Å": {"HSE06": 1.68, "DD-r²SCAN": 1.76, "HISS": 1.74, "r²SCAN": 1.23}, "longest_move_of_an_atom_Å": {"HSE06": 0.15, "DD-r²SCAN": 0.15, "HISS": 0.16, "r²SCAN": 0.1}, "part_of_each_relaxation_energy_from_ions_beyond_the_cell_eV": 0.21, "states": [{"charge": 1, "net_spin_μB": 2, "structure_in_HSE06": "One Mg lies on a 4-fold site of Zn, with 4 O at 1.95 to 1.97 Å. One Cu lies on a 4-fold site of Zn, with 4 O at 1.89 Å. Those two atoms are 3.28 Å apart.", "relaxation_is_a_rough_one_from_an_extended_curve_in": "HSE06, DD-r²SCAN, HISS and r²SCAN", "relaxation_energy_eV": {"HSE06": 0.6, "DD-r²SCAN": 0.72, "HISS": 0.76, "r²SCAN": 0.35}, "phonon_energy_meV": {"HSE06": 38, "DD-r²SCAN": 40, "HISS": 42, "r²SCAN": 28}, "Huang_Rhys_factor": {"HSE06": 13.0, "DD-r²SCAN": 16.0, "HISS": 16.0, "r²SCAN": 8.2}}, {"charge": 0, "net_spin_μB": 1, "structure_in_HSE06": "One Mg lies on a 4-fold site of Zn, with 4 O at 1.95 to 1.97 Å. One Cu lies on a 4-fold site of Zn, with 4 O at 1.89 to 2.01 Å. Those two atoms are 3.24 Å apart.", "relaxation_energy_eV": {"HSE06": 0.73, "DD-r²SCAN": 0.83, "HISS": 0.88, "r²SCAN": 0.43}, "phonon_energy_meV": {"HSE06": 40, "DD-r²SCAN": 41, "HISS": 43, "r²SCAN": 34}, "Huang_Rhys_factor": {"HSE06": 16.0, "DD-r²SCAN": 18.0, "HISS": 19.0, "r²SCAN": 9.4}}], "electron_capture": {"reaction": "Cu_Zn–Mg_Zn(+1) + e⁻ → Cu_Zn–Mg_Zn(0)", "centre": "attractive", "energy_released_eV": {"HSE06": 2.37, "DD-r²SCAN": 2.8, "HISS": 3.21, "r²SCAN": 1.24}, "barrier_rests_on_an_extended_curve_in": "HSE06, DD-r²SCAN, HISS and r²SCAN", "Marcus's_barrier_eV": {"HSE06": 1.08, "DD-r²SCAN": 1.33, "HISS": 1.73, "r²SCAN": 0.46}, "emitted_light_eV": {"HSE06": 1.63, "DD-r²SCAN": 1.98, "HISS": 2.33, "r²SCAN": 0.81}, "its_width_at_0_K_eV": {"r²SCAN": 0.37}, "doubts_on_the_cross_section": "In HSE06 the capture releases over three times its relaxation energy, where one vibration gives far too little, and other routes usually take over. The coupling along the line is very weak, as it is where symmetry forbids it, so other vibrations, or a band just past the edge, may carry the capture. The coupling was taken at a minimum beyond the stretch over which the curves follow one orbital, so it may be another orbital's. An attractive centre often captures much faster through its hydrogen-like states.", "direct_multiphonon_cross_section_at_300_K_cm²": {"HSE06": "under 1e-24", "DD-r²SCAN": "under 1e-24", "HISS": "under 1e-24", "r²SCAN": 4.9e-21}, "in_HSE06": {"coupling_eV_per_u½Å": 0.001, "coupling_taken_at": "Cu_Zn–Mg_Zn(+1)", "Sommerfeld_factor_at_300_K": 8.9}}, "hole_capture": {"reaction": "Cu_Zn–Mg_Zn(0) + h⁺ → Cu_Zn–Mg_Zn(+1)", "centre": "neutral", "energy_released_eV": {"HSE06": 0.18, "DD-r²SCAN": 0.55, "HISS": 0.26, "r²SCAN": 0.02}, "barrier_rests_on_an_extended_curve_in": "DD-r²SCAN and r²SCAN", "barrier_on_the_curves_eV": {"HSE06": 0.09, "DD-r²SCAN": 0.01, "r²SCAN": 0.08}, "Marcus's_barrier_eV": {"HSE06": 0.09, "DD-r²SCAN": 0.02, "HISS": 0.1, "r²SCAN": 0.09}, "absorbed_light_that_frees_the_carrier_eV": {"HSE06": 0.91, "DD-r²SCAN": 1.37, "HISS": 1.13, "r²SCAN": 0.45}, "doubts_on_the_cross_section": "The coupling was taken at a minimum beyond the stretch over which the curves follow one orbital, so it may be another orbital's.", "direct_multiphonon_cross_section_at_300_K_cm²": {"HSE06": 6.1e-16, "DD-r²SCAN": 1.4e-14, "HISS": 4.9e-16, "r²SCAN": 4.5e-16}, "its_range_among_the_hybrids_in_decades": 1.5, "in_HSE06": {"coupling_eV_per_u½Å": 0.046, "coupling_taken_at": "Cu_Zn–Mg_Zn(+1)", "Sommerfeld_factor_at_300_K": 1.0, "coefficient_at_300_K_cm³_per_s": 5.4e-09, "cross_section_cm²": {"150 K": 2.8e-16, "450 K": 9.6e-16}, "its_activation_energy_near_300_K_eV": 0.03}}, "agreement_between_methods": {"the_level_lies": {"in the gap's lower half": "HSE06, DD-r²SCAN, HISS and r²SCAN"}, "the_lower_barrier_on_the_curves_is": {"the hole's": "HSE06, DD-r²SCAN, HISS and r²SCAN"}, "the_electron's_capture_is": {"inverted": "HSE06, DD-r²SCAN, HISS and r²SCAN"}, "the_hole's_capture_is": {"not inverted": "HSE06, DD-r²SCAN, HISS and r²SCAN"}, "range_of_λ_among_the_hybrids_as_percent_of_its_mean": 20}, "atoms_in_HSE06": {"orbital_that_takes_the_carrier": "By Löwdin's projections at x = 0.5 and one k-point, which can make like atoms differ, it has 42% on Cu1 (mostly d), 24% on O4 (mostly p), 8% on O2 (mostly p) and 8% on O1 (mostly p), and 3% on the half of the atoms that is furthest from the defect.", "bonds_and_near_distances_that_change_most_Å_from_+1_to_0": ["O1–O4 3.09 → 3.27", "O3–O4 2.99 → 3.17", "O4–Cu1 1.891 → 2.014", "O1–Cu1 1.887 → 1.995", "O2–Cu1 1.890 → 1.987", "Zn2–O4 2.053 → 1.974", "Zn1–O4 2.040 → 1.962", "Zn3–O4 2.036 → 1.959"], "columns": "atom | place at x = 0, in Å from the defect's middle | move to x = 1, in Å | moments at x = 0 and 1, in μB | Bader charges likewise", "nearest_atoms": ["Mg1 | -0.86 1.40 0.03 | 0.04 -0.02 -0.01 | 0.00 0.00 | 1.73 1.73", "Cu1 | 0.86 -1.40 -0.03 | -0.05 -0.02 0.09 | 1.03 0.81 | 1.40 1.23", "O1 | 2.37 -2.40 -0.55 | 0.06 0.02 -0.03 | 0.15 0.03 | -1.24 -1.30", "O2 | 0.74 0.41 -0.56 | 0.05 0.05 -0.01 | 0.15 0.03 | -1.33 -1.39", "O3 | 0.81 -1.43 1.86 | -0.01 0.00 0.09 | 0.26 0.09 | -1.17 -1.26", "O4 | -0.71 -2.30 -0.56 | -0.12 -0.08 -0.03 | 0.26 0.02 | -1.17 -1.30", "O5 | -0.82 3.24 -0.60 | 0.00 -0.01 0.01 | 0.00 0.00 | -1.40 -1.40", "O6 | -2.44 0.45 -0.60 | 0.01 -0.01 0.01 | 0.00 0.00 | -1.40 -1.40", "O7 | -0.83 1.37 1.99 | 0.01 0.00 0.00 | 0.00 0.00 | -1.40 -1.40", "Zn1 | -2.45 -1.40 0.03 | 0.00 -0.03 -0.01 | 0.01 0.00 | 1.31 1.30", "Zn2 | -0.81 -2.36 -2.61 | -0.01 -0.01 0.04 | 0.01 0.00 | 1.31 1.30", "Zn3 | -0.79 -4.25 0.03 | -0.03 0.01 -0.01 | 0.01 0.00 | 1.31 1.31"]}, "curves_in_HSE06": {"columns": "x | Q in u½Å | the cell's energy in eV above its own minimum, of Cu_Zn–Mg_Zn(+1) | of Cu_Zn–Mg_Zn(0). Brackets mark a point that the curve leaves out, as one charge's electrons are changing their state there or before it, and a dash one that wasn't obtained.", "points": ["-2.13 | -3.57 | 2.611 | (5.020)", "-1.59 | -2.67 | 1.412 | (3.403)", "-1.07 | -1.80 | 0.615 | (2.148)", "-0.55 | -0.92 | 0.154 | (1.202)", "0.00 | 0.00 | 0.000 | (0.524)", "0.25 | 0.42 | 0.029 | 0.303", "0.50 | 0.84 | 0.114 | 0.134", "0.75 | 1.26 | 0.237 | 0.033", "1.00 | 1.68 | (0.319) | 0.000", "1.51 | 2.53 | (0.492) | 0.136", "2.07 | 3.48 | (0.934) | 0.592", "2.66 | 4.47 | (1.705) | 1.389", "3.30 | 5.54 | – | 2.584"]}, "host_crystal": {"primitive_cell_Å": ["3.2354 0.0000 0.0000", "-1.6177 2.8020 0.0000", "0.0000 0.0000 5.2115"], "supercell_matrix": [[2, 4, -1], [1, -3, -1], [-4, -3, -1]], "nearest_image_Å": 12.4, "means_over_directions_in_r²SCAN": {"optical_permittivity": 4.36, "static_permittivity": 9.08, "mean_longitudinal_optical_phonon_meV": 70}, "masses_of_one_band_and_valley_in_HSE06": {"electron": {"density_of_states": 0.25, "harmonic_mean": 0.25}, "hole": {"density_of_states": 1.7, "harmonic_mean": 0.7}}}, "notes_on_the_results": {"notes_with_values_in_HSE06_unless_they_name_another_method": ["In HSE06, DD-r²SCAN and HISS the carrier changes its orbital on the defect between the minima. The curves keep to one orbital, so barriers beyond that change are less sure."]}, "run_times": ["HSE06 relaxation and search for lower electronic states in our DFT code, 3 runs (140 atoms): 47 to 70 s each on one H100.", "HSE06 in our DFT code: both charges' relaxations, the points of both curves, and the searches for lower electronic states (140 atoms): 280 s on one H100.", "HSE06 relaxation of the perfect supercell, and band edges in the primitive cell, in our DFT code (140 atoms): 13 s on one H200.", "HSE06 electron–phonon couplings with the band edges in our DFT code (140 atoms): 95 s on one H100.", "DD-r²SCAN in our DFT code: both charges' relaxations, the points of both curves, and the searches for lower electronic states (140 atoms): 413 s on one H100.", "DD-r²SCAN relaxation of the perfect supercell, and band edges in the primitive cell, in our DFT code (140 atoms): 17 s on one H200.", "HISS in our DFT code: both charges' relaxations, the points of both curves, and the searches for lower electronic states (140 atoms): 433 s on one H100.", "HISS relaxation of the perfect supercell, and band edges in the primitive cell, in our DFT code (140 atoms): 26 s on one H200.", "r²SCAN in our DFT code: both charges' relaxations, the points of both curves, and the searches for lower electronic states (140 atoms): 1,567 s on 32 vCPUs (Intel Xeon 6975P-C).", "r²SCAN relaxation of the perfect supercell, and band edges in the primitive cell, in our DFT code (140 atoms): 12 s on 32 vCPUs (AMD EPYC)."]}